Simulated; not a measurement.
{"formula": "V6PdSn", "space_group": "Pm-3", "property": "orbital make-up of the electronic states", "method": {"name": "r²SCAN, with Löwdin's projections of the states", "program": "our DFT code", "known_error": "In our tests on 61 crystals, our DFT code and VASP agreed within 0.05 eV on a centre and 1 point on a share nine times in ten, but another choice of orbitals often changes a share by 10 to 60% of itself, and typically moves a centre by 0.1 eV, or by 0.3 for an early metal's d and 0.7 for a metal's p."}, "notes": ["Our DFT code projects the states on free atoms' orbitals, made orthogonal by Löwdin's method, and our own script averages over energy, so counts and shares are approximate.", "A shell's centre is the mean energy of the middle 80% of its filled states, over all its element's atoms, and its marks are the means around their 10% and 90% points. Its count includes its share of the bonds, so a formally empty shell has one too.", "Energies are from the Fermi level, and states are counted down to −12 eV, or −17 for V 3d, Sn 5s and Sn 5p. A shell may have gaps between its marks, so its centre is a mean and needn't be a level. Weight in a distant band can pull a mark far out, and the centre too.", "Densities of states are of both spins, and are converged to about 5%, except beside narrow peaks and in dips. Those at the Fermi level are averaged over about 0.1 eV, so beside a steep edge they take in its tail.", "The rest of the states lies in shells that aren't named, such as most elements' outer s, or in no orbital, as between the atoms. Most metals' empty p shells aren't projected on, so their neighbours' counts and shares take in part of that weight.", "These states are calculated without spin–orbit coupling, which would split Sn 5p.", "The remaining notes are on the crystal's structure and ground state.", "r²SCAN can give a metal moments that are too large, or that the real one lacks, and can choose the wrong order."], "caution": "The crystal's structure or ground state is in some doubt; see the notes after the results.", "values": {"filled_shells": {"V 3d": {"electrons_per_atom": 4.0, "centre_eV": -1.52, "lower_mark_eV": -3.8, "upper_mark_eV": -0.3}, "Pd 4d": {"electrons_per_atom": 9.1, "centre_eV": -4.08, "lower_mark_eV": -4.7, "upper_mark_eV": -2.4}, "Sn 5s": {"electrons_per_atom": 1.3, "centre_eV": -8.8, "lower_mark_eV": -9.5, "upper_mark_eV": -5.0}, "Sn 5p": {"electrons_per_atom": 3.2, "centre_eV": -3.69, "lower_mark_eV": -5.4, "upper_mark_eV": -1.5}}, "states_at_the_fermi_level_per_eV_per_atom": 1.16, "mean_states_per_eV_per_atom_in_ranges_from_the_fermi_level": {"−1.5 to 0 eV": 1.32, "−0.3 to 0 eV": 1.13, "0 to 0.3 eV": 0.97, "0 to 1.5 eV": 0.93}, "shares_at_the_fermi_level_percent": {"V 3d": 85, "Pd 4d": 5, "Sn 5p": 2, "the rest": 8}, "states_at_the_fermi_level_per_eV_per_atom_of_its_element": {"V 3d": 1.31, "Pd 4d": 0.46, "Sn 5s": 0.02, "Sn 5p": 0.21}}, "structure": {"cell": {"a": 4.907}, "sites": [["V", "6f", 0.2428, 0, 0.5], ["Pd", "1a", 0, 0, 0], ["Sn", "1b", 0.5, 0.5, 0.5]], "relaxed_in": "r²SCAN", "starting_structure": "a calculated one from the Open Quantum Materials Database"}, "ground_state": {"method": "r²SCAN", "program": "our DFT code", "energy_above_hull_meV_per_atom": 57, "magnetic_order": "antiferromagnetic"}, "notes_on_the_results": {"notes": ["Within 1.5 eV of the Fermi level the density of states, per eV and atom and averaged over about 0.1 eV, is highest (2.05) at −1.40 eV. It stays above half of that from −1.78 to −0.88 eV, which reaches beyond those 1.5 eV. Within 1.5 eV of the Fermi level it is lowest (0.51) at +0.55 eV.", "The remaining notes are on the crystal's structure and ground state.", "In its magnetic order, a distortion strains the crystal by up to 1.3% and shifts atoms by up to 0.03 Å, which is averaged out in the structure that is given."]}, "run_times": {"this_property": ["Our DFT code, r²SCAN single point with density of states (8 atoms, 7×7×7 k-mesh, 14×14×14 k-mesh for the density of states, spin-polarised): 75 s on 16 vCPUs (AMD EPYC)."]}}